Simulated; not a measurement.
{"formula": "Sc3IrCu", "space_group": "Cmcm", "property": "optical response and colour of a metal", "method": {"name": "r²SCAN", "program": "dft", "known_error": "In our tests on 21 metals, its reflectance near 633 nm missed the measured one by 4 percentage points in the median, but by 19 to 28 in copper, TiN and AuAl₂, and in an earlier test by 38 in VN."}, "notes": ["The spectrum is that of independent particles, without local fields or spin–orbit coupling. The free electrons' damping isn't calculated, but taken as 0.1 eV. The transitions between bands are smeared by 0.1 eV, and their lifetimes, which would smooth peaks and dips, are left out.", "A reflectance is a flat surface's at normal incidence, and the colour is that of its mirror reflection in daylight. They and ε are means over polarisations. The film is free-standing and has that mean ε, and the sunlight is AM1.5G. The sphere is far smaller than the wavelength, and a value for a range is a mean over photon energy. The dip is the lowest clear local minimum from 390 to 750 nm, and its place is only rough.", "r²SCAN puts the filled d bands of Cu too high, so any transitions from them begin too low, in a true metal by some tenths of an eV.", "The lowest plasmon is taken as the first energy at which ε₁ rises through zero with an ε₂ under 2, or under 5 if that zero is sharp. The strongest peak of energy loss can lie far higher. Over 8 eV ε₁ often grazes zero, so the plasmon can be many eV wide, and another zero could have counted. Its energy hasn't been tested against measurement."], "values": {"unscreened_plasma_energy_of_free_electrons_eV": 3.5, "least_unscreened_plasma_energy_over_polarisations_eV": 3.02, "polarisation_of_plasmon_and_onset": "along c", "lowest_plasmon_eV": 13.1, "interband_onset_eV": null, "reflectance_percent": {"450 nm": 34, "550 nm": 43, "633 nm": 50, "650 nm": 51}, "permittivity_at_633_nm": {"ε1": -2.8, "ε2": 11}, "dip_in_reflectance": {"wavelength_nm": 410, "reflectance_percent": 33}, "interband_ε2": {"0.5 eV": 54, "0.75 eV": 55, "1 eV": 37, "1.25 eV": 24, "1.5 eV": 16, "2 eV": 10, "3 eV": 8.0, "5 eV": 11}, "plasmonic_quality_−ε1/ε2_at_633_nm": 0.26, "colour_CIELAB": {"L*": 71, "a*": 3, "b*": 11, "C*": 11}, "sunlight_absorbed_by_an_opaque_piece_percent": 45, "daylight_through_a_10_nm_film_percent": 42, "width_of_hyperbolic_range_eV": 0.0, "absorption_of_a_small_sphere_in_water_um2_per_um3": {"400 to 700 nm": 22, "700 to 1350 nm": 7.0}, "mean_interband_ε2_from_800_to_2500_nm": 36}, "structure": {"cell": {"a": 4.56, "b": 17.98, "c": 4.56}, "sites": [["Sc", "4c", 0, 0.0734, 0.25], ["Sc", "4c", 0, 0.2502, 0.25], ["Sc", "4c", 0, 0.4273, 0.25], ["Ir", "4c", 0, 0.6578, 0.25], ["Cu", "4c", 0, 0.8392, 0.25]], "relaxed_in": "r²SCAN", "starting_structure": "a calculated one from the Alexandria database"}, "ground_state": {"method": "r²SCAN", "program": "dft", "energy_above_hull_meV_per_atom": 57, "magnetic_order": "none"}, "notes_on_the_results": {"notes": ["The free electrons' plasma energy is 3.50 eV (3.6 along a, 3.0 along b and 3.9 along c). The plasmon is given for light polarised along c, where the crystal conducts best. That polarisation's ε₁ first rises through zero at 2.37 eV, but with an ε₂ of 9.3 that is too damped to count as a plasmon. The lowest zero that is sharp, or has little loss, is the plasmon at 13.10 eV.", "Up to 8 eV, the mean ε₂ of the transitions between bands has a local peak of 13 at 4.2 eV. For light polarised along c, the ε₂ of the transitions between bands is already over 1 at 0.3 eV, the lowest energy that is looked at, so no onset is given. A clear window, in which it stays under 1 just above the plasmon, is looked for only where the plasmon lies under 5 eV.", "At 633 nm, depending on the polarisation, it reflects 47% along a, 50% along b and 51% along c, a contrast of 4 points.", "Between 0.5 and 5 eV, a small sphere of it in water absorbs with its most prominent peak at 2.44 eV, where its cross-section for each volume is 25 μm² per μm³ and ε is 0.64 + 7.1i. By 5 eV that cross-section has risen further, to 46. The sphere's plasmon needs ε₁ near −3.5 and a small ε₂.", "From 4.51 eV to 5.00 eV, ε₁ is negative for one polarisation and positive for another, and that is the widest of several such stretches. But to count as hyperbolic it has to be larger in size than ε₂ in both, and no such range is 0.05 eV wide. Within that stretch it comes nearest at 4.72 eV, where ε is −1.5 + 12i along a, 1.6 + 12i along b and −0.91 + 11i along c."]}, "run_times": {"this_property": ["r²SCAN single point with independent-particle optics (10 atoms, 320 k-points, 160-point k-mesh for the optics, 165 bands, k·p interpolation between the k-points): 2.4 min on 4 vCPUs (AMD EPYC)."]}}